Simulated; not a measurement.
{"formula": "MgZn3Se4", "space_group": "I-42m", "property": "relaxed structure and formation energy", "method": {"name": "r²SCAN", "program": "dft", "known_error": "On compounds other than oxides and halides in our tests, it missed measured formation enthalpies by 0.06 eV per atom and volumes by 1.6% on average. Its competing phases and elements may have used one too. Put on one zero, their energies agreed within 0.13 meV per atom in nine of ten, but about one magnetic run in fifty ended in another state."}, "notes": ["A learned potential took the relaxation's first steps, and DFT finished it. No distortion of lower symmetry was looked for, except any that an order of spins or orbitals brings, so the crystal may be unstable against one.", "The hull is built from a list of measured and predicted phases of these elements, in the same method. Most of those were relaxed by a learned potential and then loosely by DFT, which in a few left the potential's cell as it was.", "A label such as Zn1 counts that element's sites, in the structure's order.", "The formation energy is relative to hcp Mg, hcp Zn and trigonal Se.", "Our list of phases has no other structure of this formula, so none was compared.", "The gap in r²SCAN is typically 20 to 30% too narrow, by our tests."], "values": {"formation_energy_eV_per_atom": -0.995, "energy_above_hull_meV_per_atom": 11, "cohesive_energy_eV_per_atom": 3.02, "band_gap_eV": 2.18, "gap_is_direct": true, "least_direct_gap_eV": 2.18, "density_g_per_cm3": 4.72, "volume_Å3_per_atom": 23.6, "magnetic_order": "none", "dimensions_of_bonding": 3, "is_polar": false, "nearest_neighbours_Å": {"Zn–Se": 2.45, "Mg–Se": 2.56}, "neighbours": {"Mg": "4 Se at 2.56 Å [MgSe₄ tetrahedron]", "Zn1": "4 Se at 2.45 Å [ZnSe₄ tetrahedron]", "Zn2": "4 Se at 2.46 Å [ZnSe₄ tetrahedron]", "Se": "3 Zn (1 at 2.45 and 2 at 2.46 Å) and 1 Mg at 2.56 Å"}, "lowest_mixture_of_other_formulas": [{"formula": "ZnSe", "space_group": "F-43m", "share_of_atoms": 0.75, "formation_energy_eV_per_atom": -0.851, "structure_is_from": "the Materials Project"}, {"formula": "MgSe", "space_group": "P6_3mc", "share_of_atoms": 0.25, "formation_energy_eV_per_atom": -1.473, "structure_is_from": "the Materials Project"}], "energy_above_that_mixture_meV_per_atom": 11}, "structure": {"cell": {"a": 5.739, "c": 11.464}, "sites": [["Mg", "2a", 0, 0, 0], ["Zn", "2b", 0, 0, 0.5], ["Zn", "4d", 0, 0.5, 0.25], ["Se", "8i", 0.2422, 0.2422, 0.3718]], "relaxed_in": "r²SCAN", "before_relaxation": {"source": "a calculated one from the Alexandria database", "space_group": "I-42m", "cell": {"a": 5.802, "c": 11.604}, "sites": [["Mg", "2a", 0, 0, 0], ["Zn", "2b", 0, 0, 0.5], ["Zn", "4d", 0, 0.5, 0.25], ["Se", "8i", 0.2427, 0.2427, 0.372]]}}, "notes_on_the_results": {"notes": ["Through its 4 Se, Mg shares corners with 12 Zn. Through its 4 Se, each Zn shares corners with 4 Mg and 8 Zn (Zn–Se–Zn 111°).", "The MgSe in the mixture lies 11 meV per atom below a measured form, which is in space group Fm-3m (COD 9008673).", "The relaxed crystal is itself among the listed phases, one from Alexandria.", "No moments survive from a start with parallel spins.", "The band gap is direct, at Γ."]}, "run_times": {"relaxation_and_ground_state": ["The learned potential PET-MAD, first guess at the structure, which DFT may not use (8 atoms): 8 s on 4 vCPUs (AMD EPYC).", "r²SCAN single point, 2 runs (8 atoms): 9 s (200 k-points) and 13 s (75 k-points, spin-polarised) on 4 vCPUs.", "r²SCAN relaxation (8 atoms, 75 k-points, 4 steps): 11 s on 4 vCPUs (Intel Xeon 6975P-C).", "r²SCAN single point with band energies, 2 runs (8 atoms, 75 k-points): 10 s (bands at 3 k-points) and 12 s (bands at 49 k-points) on 4 vCPUs.", "Together these used 4.2 vCPU-minutes."]}}